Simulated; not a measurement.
{"formula": "CaLa3In12", "space_group": "P4/mmm", "property": "Bader charges", "method": {"name": "r²SCAN, with Bader's analysis of the density", "program": "our DFT code", "known_error": "In our tests on over 100 crystals, our DFT code's and VASP's mean charges of an element differed by 0.01 e in the median, and by about 0.3 e at most, in perchlorates, where our DFT code's match a calculation with all the electrons."}, "notes": ["A Bader charge is not an oxidation state: in a salt it's usually smaller, and in an alloy it also counts how the atoms share the space.", "Our own script averages the atoms' charges, and gives any maximum of the density on a bond between two like atoms of a non-metal or metalloid to those atoms.", "Electrons between the atoms, as in an electride, count as an atom's unless the density has a maximum there."], "values": {"mean_charges_e": {"Ca": 1.29, "La": 1.23, "In": -0.41}, "mean_basin_volumes_Å3": {"Ca": 14.6, "La": 23.8, "In": 28.5}}, "structure": {"cell": {"a": 4.75, "c": 18.987}, "sites": [["Ca", "1a", 0, 0, 0], ["La", "1b", 0, 0, 0.5], ["La", "2g", 0, 0, 0.2476], ["In", "1c", 0.5, 0.5, 0], ["In", "1d", 0.5, 0.5, 0.5], ["In", "2h", 0.5, 0.5, 0.2511], ["In", "4i", 0, 0.5, 0.1207], ["In", "4i", 0, 0.5, 0.374]], "relaxed_in": "r²SCAN", "starting_structure": "a calculated one from the Alexandria database"}, "ground_state": {"method": "r²SCAN", "program": "our DFT code", "energy_above_hull_meV_per_atom": 21, "magnetic_order": "none"}, "run_times": {"this_property": ["Our DFT code, r²SCAN single point with Bader charges (16 atoms, 512 k-points): 25 s on 16 vCPUs (AMD EPYC)."]}}